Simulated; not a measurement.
{"material": "amorphous Si₅₅B₄₀Al₅ oxide", "family": "silicate glasses and oxynitrides", "design": {"base": "Si", "second": "Al", "second_percent": 5, "third": "B", "third_percent": 40, "fourth": null, "fourth_percent": 0, "nitrogen": 0}, "nominal_atomic_percent": {"Al": 1.8, "B": 14.41, "O": 63.96, "Si": 19.82}, "method": "One cell of this glass, which learned potentials quenched from the melt and DFT then relaxed. One cell's values scatter about the glass's. Springs kept the hot anions from pairing. So fast a quench leaves more disorder than a real glass has, and the composition may really crystallise or unmix. VASP then calculated the cells in r²SCAN+rVV10 at one k-point, without spin. A cell counts as relaxed if no force is over 0.15 eV/Å. A learned potential proposes how the ions follow a strain or a field, and directions in which it slides are pinned. That can leave one cell's modulus a fifth too high. The moduli are Voigt's averages, an upper bound. Neighbours are counted within 1.32 times the cation's usual distance to its three nearest anions, and their means are over the cations. The mean bond length averages each kind of bond's median. The formation energy is from the elements' crystals and molecules, whose runs had their own cutoff and k-meshes, with no correction. The electrons' responses are plain r²SCAN's. The spectrum is of independent electrons on a finer mesh, with the empty bands raised by HSE06's shift. Tauc's line is fitted where α is 30,000 to 200,000 per cm, and no gap is given where it ends well below the cells' lowest transitions. The index is at 633 nm, from ε∞ in a finite field, with that spectrum's dispersion.", "check_against_measurements": {"summary": "Against measurements on dense films and bulk glasses of oxides and oxynitrides, this method's mean error, and its root-mean-square error in a change, were: density 1% low and 5% (45 cases); Young's modulus 18% low and 21% (29 cases); index 1% high and 3% (34 cases); dielectric constant κ 3% low and 37% (76 cases); Tauc gap 13% low and 23% (31 cases, and 1 with no value). Over amorphous materials of all sorts, they were 1% high and 2% for 50 bond lengths, and 1% high and 13% for 53 coordination numbers. No formation energy or thermal conductivity was compared.", "properties": {"density": {"bar": "met", "least_change_taken_as_resolved": "12%"}, "Young's modulus": {"bar": "missed, with an error in a change of 21% (23% among films), against a bar of 11% and 64% for predicting no change", "least_change_taken_as_resolved": "26%"}, "refractive index": {"bar": "missed, with an error in a change of 4.1% among films, against a bar of 3.5% and 19% for predicting no change", "least_change_taken_as_resolved": "7%"}, "dielectric constant κ": {"bar": "missed, with an error in a change of 37% (45% among films), against a bar of 15% and 90% for predicting no change", "least_change_taken_as_resolved": "57%"}, "Tauc gap": {"bar": "missed, with an error in a change of 23%, against a bar of 9% and 39% for predicting no change", "least_change_taken_as_resolved": "26%"}, "mean bond length": {"bar": "missed, with an error in a change of 2.7% among films, against a bar of 2% and 22% for predicting no change", "least_change_taken_as_resolved": "4%"}, "mean coordination number": {"bar": "missed, with an error in a change of 13% (15% among films), against a bar of 10% and 69% for predicting no change", "least_change_taken_as_resolved": "17%"}}}, "atoms_in_the_cell": {"Al": 2, "B": 14, "O": 62, "Si": 19}, "density_g_per_cm3": 1.887, "mean_coordination": 3.6, "mean_bond_length_angstrom": 1.543, "formation_energy_ev_per_atom": -2.773, "static_dielectric_constant": 3.459, "refractive_index": 1.419, "tauc_gap_ev": 7.954, "electronic_dielectric_constant": 1.994, "hse06_gap_between_levels_at_gamma_ev": 6.31, "failures": ["It gave no elastic constants. They came out unstable, which this method's noise can cause."], "structure_from_the_learned_potential": {"cubic_cell_side_angstrom": 11.501, "positions_angstrom": {"Al": [[5.985, 4.079, 8.653], [10.14, 3.529, 9.648]], "B": [[7.498, 3.443, 10.896], [8.629, 8.713, 10.592], [1.484, 1.116, 5.609], [2.56, 10.798, 3.402], [1.586, 5.732, 11.151], [7.491, 10.823, 0.109], [6.21, 2.325, 6.25], [7.841, 1.023, 4.734], [0.185, 5.815, 1.484], [3.913, 1.242, 6.707], [7.061, 5.06, 1.011], [4.88, 8.069, 6.181], [4.609, 11.239, 8.443], [9.025, 1.296, 8.403]], "O": [[9.75, 5.593, 3.922], [11.101, 8.661, 3.236], [8.836, 10.07, 2.888], [4.324, 4.13, 9.082], [9.567, 9.268, 9.759], [1.787, 4.077, 8.279], [3.928, 11.435, 7.324], [0.658, 6.318, 7.344], [9.659, 2.469, 8.379], [9.524, 9.87, 7.062], [9.092, 8.401, 4.922], [9.738, 7.327, 7.261], [9.605, 0.125, 8.794], [0.867, 5.193, 2.463], [9.987, 4.875, 6.397], [11.36, 1.311, 2.999], [6.602, 6.181, 0.39], [1.828, 7.606, 4.289], [5.133, 9.092, 5.307], [4.802, 9.988, 8.968], [6.276, 3.373, 7.113], [7.84, 5.11, 2.135], [8.827, 7.529, 2.457], [0.606, 4.672, 4.938], [7.367, 9.711, 8.485], [8.788, 3.699, 10.72], [2.351, 0.46, 2.732], [1.522, 10.229, 4.117], [6.877, 5.429, 9.318], [2.714, 0.992, 5.578], [2.561, 2.368, 10.069], [2.064, 4.505, 11.5], [10.335, 5.723, 1.372], [3.322, 2.245, 7.488], [5.948, 7.864, 9.894], [8.394, 7.376, 10.476], [10.099, 3.085, 4.454], [7.157, 11.304, 1.335], [7.92, 9.524, 11.466], [6.707, 2.758, 9.904], [0.864, 6.495, 0.506], [3.781, 10.229, 3.301], [5.551, 8.017, 7.356], [1.905, 2.973, 3.391], [10.799, 5.132, 8.869], [7.65, 1.152, 8.154], [7.384, 2.013, 5.52], [6.773, 3.833, 0.474], [6.248, 9.432, 2.957], [4.281, 7.627, 3.325], [1.435, 2.088, 0.951], [3.984, 7.066, 5.847], [5.187, 0.816, 9.116], [0.031, 8.782, 5.802], [9.224, 0.726, 4.676], [0.048, 3.174, 10.534], [5.111, 1.547, 6.021], [1.675, 6.216, 9.862], [3.016, 5.326, 4.039], [7.042, 0.252, 3.933], [0.204, 1.229, 5.573], [7.362, 0.204, 10.57]], "Si": [[9.161, 5.956, 2.462], [0.774, 8.816, 4.36], [10.552, 1.557, 4.381], [1.509, 2.996, 11.122], [9.472, 8.683, 3.368], [6.921, 6.655, 10.358], [4.866, 9.108, 3.701], [1.375, 1.712, 2.496], [1.645, 4.538, 3.698], [7.321, 10.636, 2.796], [6.701, 1.154, 9.456], [1.051, 5.417, 8.633], [10.489, 4.56, 4.902], [10.551, 5.967, 7.411], [9.981, 8.59, 6.252], [3.281, 6.888, 4.381], [5.943, 8.904, 8.657], [8.959, 10.152, 8.543], [3.097, 3.173, 8.743]]}}, "structure_relaxed_by_dft": {"cubic_cell_side_angstrom": 11.506, "positions_angstrom": {"Al": [[5.991, 4.077, 8.668], [10.152, 3.542, 9.65]], "B": [[7.508, 3.449, 10.899], [8.642, 8.714, 10.597], [1.477, 1.109, 5.614], [2.557, 10.806, 3.419], [1.59, 5.739, 11.152], [7.501, 10.833, 0.105], [6.218, 2.333, 6.257], [7.843, 1.031, 4.731], [0.188, 5.809, 1.485], [3.923, 1.24, 6.713], [7.068, 5.058, 1.027], [4.887, 8.073, 6.188], [4.618, 11.248, 8.452], [9.038, 1.302, 8.403]], "O": [[9.764, 5.616, 3.933], [11.102, 8.663, 3.243], [8.839, 10.08, 2.893], [4.326, 4.123, 9.085], [9.581, 9.261, 9.753], [1.789, 4.078, 8.272], [3.932, 11.437, 7.327], [0.653, 6.316, 7.333], [9.687, 2.469, 8.383], [9.517, 9.875, 7.059], [9.092, 8.407, 4.921], [9.74, 7.329, 7.266], [9.602, 0.121, 8.799], [0.868, 5.18, 2.463], [9.983, 4.873, 6.403], [11.367, 1.311, 2.995], [6.609, 6.181, 0.401], [1.826, 7.612, 4.289], [5.16, 9.088, 5.307], [4.817, 10.003, 8.987], [6.276, 3.376, 7.127], [7.854, 5.103, 2.145], [8.83, 7.533, 2.45], [0.603, 4.689, 4.947], [7.373, 9.712, 8.497], [8.797, 3.707, 10.716], [2.353, 0.465, 2.751], [1.512, 10.24, 4.132], [6.878, 5.426, 9.341], [2.707, 0.98, 5.58], [2.558, 2.362, 10.064], [2.064, 4.506, 11.496], [10.341, 5.71, 1.377], [3.318, 2.24, 7.485], [5.957, 7.87, 9.911], [8.401, 7.375, 10.488], [10.112, 3.095, 4.436], [7.169, 11.316, 1.331], [7.935, 9.536, 11.463], [6.713, 2.764, 9.907], [0.869, 6.498, 0.512], [3.778, 10.232, 3.328], [5.546, 8.026, 7.372], [1.891, 2.969, 3.409], [10.805, 5.132, 8.869], [7.66, 1.161, 8.156], [7.393, 2.02, 5.526], [6.783, 3.832, 0.474], [6.248, 9.443, 2.948], [4.282, 7.631, 3.326], [1.441, 2.09, 0.952], [3.976, 7.081, 5.854], [5.196, 0.83, 9.105], [0.024, 8.779, 5.806], [9.229, 0.733, 4.672], [0.048, 3.182, 10.541], [5.119, 1.549, 6.027], [1.673, 6.222, 9.858], [3.016, 5.329, 4.046], [7.045, 0.261, 3.927], [0.197, 1.237, 5.568], [7.36, 0.204, 10.567]], "Si": [[9.171, 5.96, 2.467], [0.771, 8.82, 4.365], [10.554, 1.563, 4.374], [1.513, 2.997, 11.126], [9.472, 8.686, 3.363], [6.927, 6.658, 10.376], [4.871, 9.113, 3.703], [1.379, 1.714, 2.496], [1.643, 4.54, 3.707], [7.322, 10.645, 2.796], [6.709, 1.163, 9.457], [1.057, 5.423, 8.627], [10.491, 4.568, 4.904], [10.553, 5.967, 7.414], [9.979, 8.592, 6.253], [3.28, 6.892, 4.385], [5.948, 8.907, 8.671], [8.966, 10.15, 8.546], [3.096, 3.169, 8.74]]}}, "run_times": ["melt and quench on the learned potential PET-MAD-S 1.6 (with VASP's single points, to correct its pressure), 6 runs (97 to 100 atoms): 3,500 to 5,204 s each on 4 vCPUs (AMD EPYC, Intel Xeon).", "r²SCAN+rVV10 relaxation in VASP, 6 runs (97 to 100 atoms): 251 to 906 s each on 16 vCPUs (AMD EPYC, Intel Xeon).", "r²SCAN response to a field in VASP, 4 runs (97 to 100 atoms): 924 to 1,768 s each on 16 vCPUs (AMD EPYC, Intel Xeon).", "r²SCAN+rVV10 force constants in VASP, 4 runs (97 to 100 atoms): 611 to 845 s each on 16 vCPUs (AMD EPYC).", "r²SCAN+rVV10 elastic constants in VASP, 5 runs (97 to 100 atoms): 792 to 1,253 s each on 16 vCPUs (AMD EPYC, Intel Xeon).", "HSE06 levels in VASP, 4 runs (97 to 100 atoms): 112 to 186 s each on 16 vCPUs (AMD EPYC, Intel Xeon).", "r²SCAN optical spectrum in VASP, 4 runs (97 to 100 atoms): 321 to 713 s each on 16 vCPUs (AMD EPYC, Intel Xeon).", "r²SCAN+rVV10 elastic constants in VASP, with no result: 872 s on 16 vCPUs (AMD EPYC).", "r²SCAN response to a field in VASP (again, by damped steps, as the Born charges had missed their sum rule) (100 atoms): 875 s on 16 vCPUs (Intel Xeon)."]}